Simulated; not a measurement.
{"material": "amorphous SiO₂/largely crystalline HfO₂ with an oxide layer of 75% W and 25% Mo", "family": "dipole layers between amorphous silica and largely crystalline hafnia", "design": {"dopant": "W", "codopant": "Mo", "share": 25}, "added_cations_1e14_per_cm2": {"Mo": 1.81, "W": 5.44}, "method": "Learned potentials made this structure. NEP89 quenched the two films, and PET-MAD relaxed them, and then, with every mass set to 25 u, melted the middle of the stack at 5000 K, held it at 3200 K for 4.5 ps, cooled it to 1400 K in 9 ps and then to 100 K, and relaxed it. r²SCAN at 500 eV (PAW, Γ point, dipole correction) then relaxed it for up to 12 steps, towards 0.12 eV/Å. Atoms tagged 0 stayed where the potentials put them, and those tagged 2 moved as one body. The undoped stacks' and crystalline oxides' values were calculated beforehand in the DFT code, with the same PAW files. A threshold shift is the vacuum step of a blank, which is the same stack with a layer of HfO₂, less this stack's.", "check_against_measurements": "This method missed its check: for six elements, differences between mean shifts were 0.32 V off, where 0.25 was allowed and predicting no change gives 0.44. That supports a large change's direction, and not its size. The other quantities are unchecked. No measured shift was compared for Mo. No measured shift was compared for W.", "limits": "There is no silicon channel, gate metal or fixed charge, and the layer was put at the interface by hand. The potentials have no explicit long-range electrostatics. PET-MAD's energies favour large dipoles more than r²SCAN's do, so it probably exaggerates differences between layers. The slab's free faces can set its gap. The melt's height is fixed by an assumed volume for each oxide, which the added thickness mostly repeats.", "note": "This is one small glass. Its step scatters from glass to glass by 0.6 to 1.2 V, depending on the layer, so only the mean of many is a prediction. A state's shares are as the DFT code divides it among the atoms, and another division would give other shares.", "zero_of_the_shifts": "The blank only adds HfO₂ to HfO₂, which should shift nothing, yet its vacuum step lies 0.26 ± 0.05 V from that of the stack with no layer, for an unknown cause. So the zero of these shifts is unsure by about that much, and those from the blank were mostly more negative than the measured ones. This layer's mean shift is negative from the blank and positive from the stack with no layer, so the calculation doesn't show which way it moves a threshold.", "threshold_shift_of_all_cells_V": {"mean": -0.197, "standard_error": 0.074, "cells": 125, "mean_from_the_stack_with_no_layer": 0.069}, "r2SCAN": {"vacuum_step_hafnia_less_silica_eV": -2.653, "slab_gap_eV": 0.874, "highest_filled_state_shares": {"Si": 0.04, "O": 0.95, "Hf": 0.0, "W": 0.0, "Mo": 0.01}, "lowest_empty_state_shares": {"Si": 0.0, "O": 0.35, "Hf": 0.0, "W": 0.17, "Mo": 0.47}, "threshold_shift_V": 1.691, "largest_force_left_eV_per_angstrom": 0.531, "dopants": {"Mo": {"effective_coordination_number": 4.04, "oxygen_bond_angstrom": 1.802, "share_of_its_oxygens_on_Si": 0.1, "share_of_its_oxygens_on_Hf": 0.1}, "W": {"effective_coordination_number": 4.39, "oxygen_bond_angstrom": 1.832, "share_of_its_oxygens_on_Si": 0.0, "share_of_its_oxygens_on_Hf": 0.44}}, "Si_O_Si_bridges": 48, "oxygens_on_one_Si": 1, "O_O_bonds": 0}, "structure_from_the_learned_potentials": {"cell_angstrom": [10.5, 10.5, 31.0], "elements": "Si O Si O O Si Si O Si O O O O Si O Si O O O O Si O Si O O Si Si Si O O O O Si O O Si O O O Si O O O Si O Si O O O O O O O Si Si O O O O O O O Si Si Si O Si O O Si O O Hf Hf Hf Hf Hf O O O Hf Hf O Hf Hf O O O O O O Hf O O O O O O Hf Hf O Hf O O O O O O Hf O O O Hf O Hf O Hf Hf O O O O O Hf O Hf O O O O O Hf Hf O Hf Hf O O O O O O O O W W O O O O O O O Mo W O O O O O O W O O O O O O O W W Mo O O O O", "tags": "11110010100100000000010111100001010100101010001010110011000111111111001122212222211122112112121211111212111212122212112122121212122112212111212211111111111111111111111111111111", "positions_angstrom": [[7.039, 4.758, 9.175], [5.012, 2.432, 11.932], [1.151, 0.792, 11.801], [1.12, 9.76, 12.411], [0.617, 8.298, 5.848], [5.634, 7.336, 8.528], [5.369, 4.003, 11.54], [6.863, 6.361, 8.978], [10.254, 8.956, 11.921], [8.092, 10.269, 7.924], [0.619, 5.64, 5.983], [5.029, 8.079, 9.828], [3.835, 1.949, 5.357], [0.667, 4.243, 6.813], [4.625, 6.351, 7.702], [8.202, 0.136, 6.329], [4.425, 3.103, 7.599], [7.179, 9.641, 5.517], [0.771, 4.534, 8.412], [8.822, 2.155, 8.558], [4.677, 1.736, 8.437], [5.711, 4.132, 9.925], [8.435, 2.931, 7.191], [2.582, 9.026, 9.693], [6.697, 4.571, 12.299], [2.958, 6.01, 11.55], [3.946, 1.333, 11.338], [1.352, 7.004, 6.443], [7.817, 1.752, 6.206], [5.42, 7.312, 5.356], [9.778, 3.491, 6.491], [10.462, 8.861, 10.289], [3.579, 0.453, 6.0], [8.179, 2.565, 11.981], [2.006, 3.444, 6.381], [3.83, 8.754, 10.694], [9.753, 10.49, 5.849], [1.272, 7.04, 8.077], [3.409, 7.578, 11.758], [5.799, 8.831, 5.922], [4.292, 10.203, 11.364], [2.869, 7.014, 5.895], [2.552, 1.53, 12.168], [7.788, 0.97, 8.972], [6.238, 1.427, 8.761], [0.658, 9.84, 6.345], [8.265, 4.514, 10.188], [2.009, 0.063, 5.791], [0.046, 6.101, 10.324], [0.725, 9.852, 7.954], [8.073, 0.58, 10.493], [9.001, 9.844, 12.379], [3.978, 0.544, 7.578], [3.627, 3.347, 6.203], [0.038, 6.016, 11.946], [1.161, 0.668, 10.167], [5.976, 8.555, 7.515], [4.214, 4.76, 5.604], [7.401, 4.099, 7.714], [1.584, 5.698, 12.378], [10.089, 7.467, 12.506], [3.818, 1.784, 9.795], [8.198, 4.13, 11.774], [1.178, 5.878, 9.213], [8.676, 0.982, 11.996], [4.122, 4.963, 11.938], [1.112, 9.696, 9.495], [9.45, 4.925, 12.454], [4.566, 9.791, 5.439], [4.319, 6.324, 6.099], [10.276, 1.498, 12.218], [2.608, 5.776, 9.967], [6.795, 4.399, 24.112], [9.382, 2.646, 25.211], [4.132, 9.648, 25.204], [2.527, 4.298, 20.215], [9.384, 9.645, 25.208], [8.235, 0.899, 25.636], [5.386, 6.146, 23.628], [2.664, 6.148, 23.823], [1.548, 4.399, 24.115], [5.228, 6.143, 21.493], [1.385, 5.995, 20.123], [10.435, 2.624, 21.506], [9.381, 6.144, 25.21], [5.426, 4.401, 25.587], [8.831, 9.732, 20.187], [1.298, 4.324, 21.99], [0.175, 7.9, 25.577], [3.987, 7.777, 21.647], [3.774, 2.646, 19.924], [1.548, 7.899, 24.107], [9.27, 4.337, 21.657], [8.234, 4.399, 25.639], [2.475, 4.419, 18.041], [0.175, 4.394, 25.585], [9.252, 0.958, 21.904], [1.327, 0.878, 21.951], [2.465, 7.769, 20.171], [2.528, 1.019, 20.147], [3.363, 9.628, 20.093], [6.797, 7.893, 24.109], [3.949, 6.232, 19.609], [2.661, 2.65, 23.827], [6.461, 0.774, 21.988], [4.005, 4.497, 21.626], [6.571, 6.145, 19.984], [0.137, 2.641, 23.629], [5.074, 2.679, 21.522], [7.916, 6.144, 23.817], [6.537, 7.933, 21.903], [5.382, 2.656, 23.628], [6.798, 0.898, 24.109], [2.661, 9.649, 23.816], [10.422, 9.672, 21.539], [5.424, 0.9, 25.576], [7.777, 1.002, 20.506], [4.949, 9.614, 21.516], [8.235, 7.891, 25.636], [0.664, 0.048, 19.72], [7.91, 2.65, 23.822], [2.985, 7.902, 25.634], [9.764, 0.723, 17.76], [4.132, 2.65, 25.213], [1.298, 8.019, 21.925], [1.546, 0.898, 24.109], [7.426, 0.822, 13.364], [2.985, 0.897, 25.635], [9.05, 2.51, 19.85], [0.134, 9.65, 23.623], [5.426, 7.899, 25.58], [7.89, 7.778, 20.32], [7.793, 4.401, 20.222], [2.984, 4.402, 25.644], [4.133, 6.149, 25.213], [10.405, 6.105, 21.492], [5.384, 9.644, 23.62], [5.009, 0.054, 17.485], [6.545, 2.666, 20.208], [6.549, 4.472, 21.968], [0.14, 6.144, 23.63], [2.726, 9.54, 15.797], [0.175, 0.893, 25.583], [7.908, 9.646, 23.827], [10.077, 9.515, 18.432], [8.729, 2.411, 17.562], [2.694, 7.769, 18.122], [0.452, 8.952, 16.952], [9.025, 6.118, 19.935], [0.345, 8.242, 19.517], [8.015, 2.119, 16.047], [2.501, 1.839, 15.46], [3.508, 6.859, 16.075], [6.408, 10.386, 14.45], [1.185, 4.578, 16.814], [2.672, 0.914, 17.976], [8.333, 8.703, 18.148], [4.924, 0.731, 15.083], [9.254, 7.85, 21.797], [10.301, 3.365, 17.076], [7.134, 9.82, 16.09], [3.331, 0.644, 16.337], [5.68, 7.983, 17.737], [1.858, 4.414, 15.274], [5.936, 8.99, 13.669], [0.721, 6.317, 16.883], [1.342, 7.535, 14.594], [6.282, 9.559, 19.813], [1.255, 2.736, 19.988], [6.538, 9.794, 17.886], [4.391, 6.694, 17.755], [1.852, 7.832, 16.143], [3.993, 0.914, 21.698], [5.142, 5.216, 17.372], [7.398, 0.888, 18.348], [7.829, 3.862, 18.137]]}, "structure_after_r2SCAN": {"cell_angstrom": [10.5, 10.5, 31.0], "elements": "Si O Si O O Si Si O Si O O O O Si O Si O O O O Si O Si O O Si Si Si O O O O Si O O Si O O O Si O O O Si O Si O O O O O O O Si Si O O O O O O O Si Si Si O Si O O Si O O Hf Hf Hf Hf Hf O O O Hf Hf O Hf Hf O O O O O O Hf O O O O O O Hf Hf O Hf O O O O O O Hf O O O Hf O Hf O Hf Hf O O O O O Hf O Hf O O O O O Hf Hf O Hf Hf O O O O O O O O W W O O O O O O O Mo W O O O O O O W O O O O O O O W W Mo O O O O", "tags": "11110010100100000000010111100001010100101010001010110011000111111111001122212222211122112112121211111212111212122212112122121212122112212111212211111111111111111111111111111111", "positions_angstrom": [[7.059, 4.768, 9.164], [5.093, 2.408, 11.944], [1.252, 0.806, 11.789], [1.185, 9.79, 12.43], [0.617, 8.298, 5.848], [5.634, 7.336, 8.528], [5.418, 3.985, 11.543], [6.863, 6.361, 8.978], [10.329, 8.981, 11.942], [8.092, 10.269, 7.924], [0.619, 5.64, 5.983], [5.056, 8.064, 9.846], [3.835, 1.949, 5.357], [0.667, 4.243, 6.813], [4.625, 6.351, 7.702], [8.202, 0.136, 6.329], [4.425, 3.103, 7.599], [7.179, 9.641, 5.517], [0.771, 4.534, 8.412], [8.822, 2.155, 8.558], [4.677, 1.736, 8.437], [5.76, 4.114, 9.939], [8.435, 2.931, 7.191], [2.609, 8.997, 9.683], [6.743, 4.554, 12.314], [2.994, 5.986, 11.53], [4.014, 1.321, 11.339], [1.352, 7.004, 6.443], [7.817, 1.752, 6.206], [5.42, 7.312, 5.356], [9.778, 3.491, 6.491], [10.51, 8.884, 10.319], [3.579, 0.453, 6.0], [8.27, 2.601, 11.899], [2.006, 3.444, 6.381], [3.852, 8.741, 10.687], [9.753, 10.49, 5.849], [1.272, 7.04, 8.077], [3.431, 7.555, 11.75], [5.799, 8.831, 5.922], [4.321, 10.185, 11.362], [2.869, 7.014, 5.895], [2.637, 1.538, 12.188], [7.788, 0.97, 8.972], [6.238, 1.427, 8.761], [0.658, 9.84, 6.345], [8.301, 4.575, 10.175], [2.009, 0.063, 5.791], [0.092, 6.141, 10.344], [0.725, 9.852, 7.954], [8.119, 0.58, 10.496], [9.068, 9.881, 12.393], [3.978, 0.544, 7.578], [3.627, 3.347, 6.203], [0.094, 6.04, 11.956], [1.251, 0.66, 10.165], [5.976, 8.555, 7.515], [4.214, 4.76, 5.604], [7.401, 4.099, 7.714], [1.63, 5.66, 12.387], [10.226, 7.499, 12.573], [3.848, 1.794, 9.814], [8.245, 4.172, 11.745], [1.195, 5.875, 9.202], [8.809, 1.034, 11.937], [4.163, 4.942, 11.932], [1.152, 9.692, 9.48], [9.472, 4.978, 12.463], [4.566, 9.791, 5.439], [4.319, 6.324, 6.099], [10.384, 1.539, 12.189], [2.624, 5.754, 9.961], [7.66, 3.952, 24.141], [10.248, 2.199, 25.24], [4.997, 9.201, 25.232], [3.366, 3.829, 20.27], [10.25, 9.198, 25.237], [9.101, 0.452, 25.665], [6.251, 5.7, 23.657], [3.529, 5.701, 23.852], [2.414, 3.952, 24.144], [6.101, 5.708, 21.523], [2.294, 5.568, 20.21], [11.281, 2.171, 21.546], [10.247, 5.697, 25.239], [6.291, 3.954, 25.616], [9.733, 9.279, 20.18], [2.153, 3.865, 22.022], [1.041, 7.454, 25.606], [4.849, 7.336, 21.688], [4.634, 2.205, 19.977], [2.414, 7.452, 24.136], [10.132, 3.886, 21.682], [9.099, 3.952, 25.668], [3.19, 3.992, 18.116], [1.04, 3.947, 25.614], [10.099, 0.501, 21.934], [2.184, 0.428, 21.982], [3.342, 7.354, 20.186], [3.398, 0.557, 20.194], [4.291, 9.184, 20.082], [7.663, 7.446, 24.138], [4.857, 5.857, 19.623], [3.527, 2.204, 23.856], [7.334, 0.304, 22.001], [4.874, 4.072, 21.642], [7.452, 5.687, 20.007], [1.002, 2.194, 23.658], [5.941, 2.237, 21.553], [8.781, 5.698, 23.846], [7.417, 7.477, 21.928], [6.248, 2.21, 23.656], [7.664, 0.452, 24.138], [3.526, 9.202, 23.844], [11.28, 9.245, 21.574], [6.29, 0.453, 25.605], [8.64, 0.526, 20.507], [5.836, 9.163, 21.54], [9.101, 7.444, 25.665], [1.609, -0.526, 19.753], [8.776, 2.203, 23.851], [3.85, 7.455, 25.663], [10.652, 0.28, 17.824], [4.997, 2.203, 25.242], [2.158, 7.608, 21.921], [2.411, 0.451, 24.138], [7.814, 1.024, 13.529], [3.85, 0.45, 25.664], [9.914, 2.039, 19.872], [0.999, 9.203, 23.652], [6.291, 7.452, 25.609], [8.766, 7.331, 20.328], [8.662, 3.946, 20.253], [3.85, 3.955, 25.673], [4.999, 5.702, 25.242], [11.269, 5.665, 21.518], [6.25, 9.197, 23.649], [5.765, -0.509, 17.666], [7.417, 2.211, 20.25], [7.414, 4.024, 21.993], [1.006, 5.697, 23.659], [3.777, 9.081, 15.988], [1.041, 0.446, 25.612], [8.773, 9.199, 23.856], [10.96, 9.009, 18.402], [9.58, 1.919, 17.588], [3.564, 7.25, 18.119], [1.397, 8.538, 16.909], [9.908, 5.659, 19.957], [1.187, 7.691, 19.413], [8.812, 1.628, 16.092], [2.76, 1.065, 15.435], [4.392, 6.458, 16.029], [6.99, 10.51, 14.671], [2.031, 4.093, 16.777], [3.472, 0.691, 18.02], [9.239, 8.26, 18.112], [5.606, 0.948, 15.503], [10.124, 7.408, 21.803], [11.127, 2.914, 17.048], [7.837, 9.539, 16.082], [3.985, 0.339, 16.364], [6.653, 7.453, 17.713], [2.906, 3.726, 15.377], [6.217, 9.332, 13.79], [1.618, 5.86, 16.638], [2.284, 7.366, 14.499], [7.193, 9.064, 19.843], [2.11, 2.263, 20.044], [7.342, 9.338, 17.891], [5.266, 6.266, 17.778], [2.779, 7.396, 16.078], [4.864, 0.46, 21.733], [5.832, 4.717, 17.374], [8.225, 0.438, 18.365], [8.684, 3.362, 18.173]]}, "run_times": ["melt and quench of 2 cells with the learned potential PET-MAD, 64 runs (176 atoms): 2,081 to 5,469 s each on 4 vCPUs (AMD EPYC, Intel Xeon).", "r²SCAN relaxation, 127 runs (176 atoms): 154 to 815 s each on 16 vCPUs (AMD EPYC, Intel Xeon).", "HSE06 single point, 4 runs (176 atoms): 682 to 804 s each on 16 vCPUs (AMD EPYC, Intel Xeon)."]}